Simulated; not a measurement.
{"formula": "Ac2BiH3", "space_group": "C2/m", "property": "refractive index and optical absorption", "method": {"name": "r²SCAN with spin–orbit coupling, by independent particles, with the shift that would give HSE06's gap without the coupling, and without excitons, local fields or phonons", "program": "dft", "known_error": "In our tests it missed 15 measured gaps of compounds of Tl, Pb or Bi by 0.4 eV on average, mostly too low, and eight refractive indices were 4% too high."}, "notes": ["Each transition is smeared by 0.1 eV, which limits how well an onset is placed.", "The remaining notes are on the crystal's structure and ground state.", "Without spin–orbit coupling, the gap in r²SCAN of a compound of Pb, Bi or Po can be far wider than the real one, as it is in PbTe and Bi₂Te₃.", "With spin–orbit coupling a gap in r²SCAN is usually too narrow, so it needn't be nearer the real one than the gap without."], "structure": {"cell": {"a": 16.683, "b": 4.363, "c": 7.901, "beta": 114.81}, "sites": [["Ac", "4i", 0.0276, 0, 0.2652], ["Ac", "4i", 0.2961, 0, 0.3107], ["Bi", "4i", 0.3681, 0, 0.9513], ["H", "4i", 0.0946, 0, 0.6202], ["H", "4i", 0.193, 0, 0.4776], ["H", "4i", 0.4371, 0, 0.5819]], "relaxed_in": "r²SCAN", "starting_structure": "a calculated one from the Alexandria database"}, "values": {"refractive_index_at_long_wavelengths": 3.34, "electronic_permittivity": 11.2, "refractive_index_at_589_nm": 3.54, "refractive_index_at_589_nm_by_polarisation": {"along b": 3.12, "at 4° from a": 3.24, "nearly perpendicular to the ab plane": 4.17}, "birefringence_at_long_wavelengths": 0.145, "birefringence_at_589_nm": 1.043, "abbe_number": null, "onset_of_direct_absorption_at_1_per_μm_eV": 1.12, "onset_above_band_gap_eV": 0.3, "onset_of_direct_absorption_at_10_per_μm_eV": 1.46, "direct_absorption_at_589_nm_per_μm": 29, "efficiency_of_an_ideal_solar_cell_0.5_μm_thick_by_direct_absorption_percent": 21.1}, "ground_state": {"method": "r²SCAN", "program": "dft", "energy_above_hull_meV_per_atom": 21, "magnetic_order": "none"}, "notes_on_the_results": {"notes": ["Every transition is moved up by 0.15 eV, which without the coupling would make the least direct gap 1.39 eV, as in HSE06. The coupling narrows r²SCAN's least direct gap by 0.30 eV, to 0.94 eV, which the shift makes 1.09 eV. It narrows r²SCAN's band gap by 0.33 eV, and the same change turns the 1.15 eV in HSE06 into 0.82 eV.", "Some polarisation reaches 1 per μm at 1.09 eV, and at 1.26 eV all of them do, a spread of 0.17 eV. The first polarisation lies at 54° from a and the last along c, 62° apart.", "Up to 8 eV, the mean ε₂, smoothed by 0.1 eV, has a peak of 10 at 2.8 eV.", "Light of 589 nm lies above the direct gap, so the index there is the real part of a complex one, which we haven't tested and which can change fast with the wavelength. The mean index doesn't rise from 656 nm to 486, where it is 3.59 and 3.31, so it has no Abbe number.", "Sunlight (AM1.5G) offers 53.2 mA/cm² above the band gap of 0.82 eV, of which a film 500 nm thick on a mirror, with no reflection at its front, absorbs 43.2 by direct transitions. With only the radiative loss of a perfect absorber with that gap, a film's efficiency would be 21.1%.", "Without the coupling, by the same functional and shift, absorption would reach 1 per μm at 1.39 eV, which is 0.24 eV above its band gap of 1.15 eV; the spread between polarisations would be 0.12 eV; at 589 nm the absorption would be 23 per μm and the index 3.77; a film's efficiency would be 25.6%."]}, "run_times": {"this_property": ["r²SCAN single point (12 atoms, 48 k-points): 20 s on 4 vCPUs (Intel Xeon).", "HSE06 single point with band energies (12 atoms, 72 k-points, bands at 7 k-points): 35 s on 32 vCPUs (Intel Xeon).", "r²SCAN+SOC single point with band energies (12 atoms, 48 k-points, with a search for the band edges over many further k-points): 7.8 min on 16 vCPUs (Intel Xeon).", "r²SCAN+SOC single point with independent-particle optics (12 atoms, 225 k-points, 1,800-point k-mesh for the optics, 196 empty bands): 68 min on 32 vCPUs (Intel Xeon).", "r²SCAN single point with independent-particle optics (12 atoms, 225 k-points, 1,800-point k-mesh for the optics, 98 empty bands): 4.8 min on 16 vCPUs (Intel Xeon).", "r²SCAN single point with independent-particle optics (12 atoms, 64 k-points, 98 empty bands, k·p interpolation between the k-points): 15 min on 4 vCPUs (Intel Xeon).", "Together these used 41 vCPU-hours."]}}